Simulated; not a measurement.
{"formula": "TiS3", "space_group": "P2_1/m", "property": "an insulator's gap by self-consistent GW, with excitons in the screening", "method": {"name": "QSGW with the vertex, starting from the crystal as relaxed in r²SCAN+rVV10", "program": "Our DFT code; VASP 6.6.1", "in_general": "Quasiparticle self-consistent GW, with a vertex that adds the attraction between electrons and holes to its screening, and so removes most of plain QSGW's excess. A like method missed measured gaps by 0.3 eV on average over 101 crystals (Großmann and colleagues, 2025). Spin–orbit coupling and phonons, which both narrow gaps, are left out. Our DFT code calculates the first step and VASP the further cycles. Our own scripts extrapolate the first step in plane waves and k-points, add the cycles' change, corrected for their coarse mesh, and interpolate onto denser bands."}, "values": {"band_gap_by_QSGW_with_the_vertex_in_eV": null, "least_direct_gap_by_QSGW_with_the_vertex_in_eV": null}, "structure": {"cell": {"a": 4.996, "b": 3.402, "c": 8.818, "beta": 97.44}, "sites": [["Ti", "2e", 0.2155, 0.25, 0.3476], ["S", "2e", 0.0293, 0.25, 0.822], ["S", "2e", 0.6227, 0.25, 0.8254], ["S", "2e", 0.7381, 0.25, 0.4498]], "relaxed_in": "r²SCAN+rVV10", "starting_structure": "a measured one from the Crystallography Open Database"}, "notes_on_the_results": {"notes": ["QSGW with the vertex: no result, since HSE06, from which it starts, or one of its cycles leaves this crystal with no gap, or one under 0.1 eV, and so would screen it as a metal. It counts as no value, but in a run on 16 k-points, with no correction, the gap in successive cycles was 1.38, 1.23, 1.31, 1.11, −0.34, 0.08, −0.37 eV."]}, "run_times": {"this_calculation": ["Our DFT code, G₀W₀@HSE06 quasiparticle energies with their ground state, 4 runs (8 atoms): from 65 s (4 k-points, 393 bands, 105 eV screening cutoff) to 5.7 min (48 k-points, 368 bands, 100 eV screening cutoff) on 16 vCPUs, summing to 12 min.", "Our DFT code, G₀W₀@HSE06 quasiparticle energies with their ground state (8 atoms, 112 k-points, 368 bands, 100 eV screening cutoff): 25 min on 60 vCPUs (AMD EPYC).", "Our DFT code, G₀W₀@HSE06 quasiparticle energies with their ground state (8 atoms, 4 k-points, 368 bands, 100 eV screening cutoff): 2.2 min on 4 vCPUs (Intel Xeon).", "Our DFT code, r²SCAN+rVV10 single point with band energies (8 atoms, 150 k-points, bands at 51 k-points): 14 s on 4 vCPUs (Intel Xeon)."]}}